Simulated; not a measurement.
{"formula": "HoP5", "space_group": "P2_1/m", "property": "electronic permittivity and Born charges", "method": {"name": "HSE06 perturbation theory, with the ions held, on the structure from r²SCAN", "program": "our DFT code", "known_error": "In our tests of HSE06 on 19 crystals without moments, the electronic permittivity was typically 2% from the measured one, and at worst 35% too low, but no tested crystal had 4f in the core."}, "notes": ["The indices and the reflectance, at normal incidence, hold well below the gap and above the vibrations, and the polarisability is by Clausius and Mossotti's relation. A single permittivity is a mean over directions, and the single index and the reflectance follow from the mean electronic permittivity. The principal indices are listed lowest first, and the birefringence is their spread.", "Tensors have x along a and y in the plane of a and b, and a Born tensor is that of the atom at its site's listed position, with a row for each direction of the field. An element's sites are numbered in the structure's order.", "The structure's stability wasn't tested in HSE06.", "The remaining notes are on the crystal's structure and ground state.", "Ho is calculated as trivalent, with its 4f electrons held in the core, so their moment and levels are left out. Its PAW file is pslibrary's, regenerated with an added f projector that was set by agreement with VASP."], "caution": "Some of these results are doubtful; see the notes after them.", "structure": {"cell": {"a": 4.945, "b": 9.382, "c": 5.342, "beta": 102.37}, "sites": [["Ho", "2e", 0.0028, 0.25, 0.3474], ["P", "2e", 0.278, 0.25, 0.893], ["P", "4f", 0.2866, 0.5289, 0.4037], ["P", "4f", 0.3842, 0.5924, 0.0445]], "relaxed_in": "r²SCAN", "starting_structure": "a calculated one from the Materials Project"}, "values": {"electronic_permittivity": 10.6, "refractive_index": 3.26, "principal_refractive_indices": [3.174, 3.239, 3.351], "birefringence": 0.176, "reflectance_below_the_gap": 0.281, "electronic_polarisability_Å3_per_formula_unit": 22.0, "electronic_permittivity_tensor": [[10.6, 0, -0.6], [0, 10.5, 0], [-0.6, 0, 10.7]], "born_charges_e": [{"site": "Ho", "mean": 2.68, "tensor": [[3.18, 0, 0.14], [0, 2.67, 0], [0.24, 0, 2.21]]}, {"site": "P1", "mean": -1.03, "tensor": [[-1.14, 0, 0.07], [0, -0.95, 0], [0.48, 0, -1.02]]}, {"site": "P2", "mean": -1.08, "tensor": [[-0.9, -0.21, 0.49], [-0.15, -1.39, -0.33], [0.24, -0.07, -0.96]]}, {"site": "P3", "mean": 0.26, "tensor": [[-0.12, 0.48, -0.59], [0.57, 0.54, 0.28], [-0.6, 0.07, 0.36]]}]}, "ground_state": {"method": "r²SCAN", "program": "our DFT code", "energy_above_hull_meV_per_atom": 0, "magnetic_order_without_4f_moments": "none"}, "notes_on_the_results": {"notes": ["Where the gap without exact exchange is narrow or closed, as it is here, HSE06's electronic permittivity can be far off.", "The remaining notes are on the crystal's structure and ground state.", "In r²SCAN, a gap as narrow as this crystal's is often half the real one, or less."]}, "run_times": {"this_property": ["Our DFT code, HSE06 single point (12 atoms, 40 k-points): 65 s on 16 vCPUs (AMD EPYC).", "Our DFT code, HSE06 DFPT permittivity and Born charges with their ground state (12 atoms, 40 k-points, 256-point k-mesh for the field's response in a reduced basis, 600-point k-mesh for the sum of the electric susceptibility, 3×3×3 k-mesh for the exact exchange in that response): 27 min on 32 vCPUs (Intel Xeon).", "Together these used 15 vCPU-hours."]}}